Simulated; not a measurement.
{"material": "amorphous Si₆₄B₃₆ at 2.424 g/cm³", "family": "covalent amorphous films", "design": {"base": "B", "second": "Si", "second_percent": 64, "third": null, "third_percent": 0, "fourth": null, "fourth_percent": 0, "packing": 103}, "nominal_atomic_percent": {"B": 36.0, "Si": 64.0}, "method": "One cell of this glass, which learned potentials quenched from the melt and DFT then relaxed. One cell's values scatter about the glass's. Springs hindered gas molecules from forming while it was hot, and where there is Si they also hinder any O from bonding to C or H. The density is an input. So fast a quench leaves far more dangling bonds than a real film has, and the composition may really crystallise or unmix. VASP then calculated the cells in r²SCAN+rVV10 at one k-point, without spin. A cell counts as relaxed if no force is over 0.15 eV/Å. A learned potential proposes how the ions follow a strain or a field, and directions in which it slides are pinned. That can leave one cell's modulus a fifth too high. The moduli are Voigt's averages, an upper bound. Neighbours are counted within 0.4 Å of the sum of their covalent radii but not across four-membered rings, and their means are over the atoms other than hydrogen. The mean bond length averages each kind of bond's median, and leaves out bonds to hydrogen. The formation energy is from the elements' crystals and molecules, whose runs had their own cutoff and k-meshes, with no correction. The electrons' responses are plain r²SCAN's. The spectrum is of independent electrons on a finer mesh, with the empty bands raised by HSE06's shift. The index is at 633 nm, from ε∞ in a finite field, with that spectrum's dispersion. A defect's absorption can pull a cell's index below √ε∞.", "check_against_measurements": {"summary": "Against measurements on deposited films, at their measured densities, this method's mean error, and its root-mean-square error in a change, were: Young's modulus 15% high and 31% (9 cases, and 4 with no value); index 31% high and 76% (10 cases, and 7 with no value); dielectric constant κ 4% low and 23% (13 cases, and 1 with no value). Over amorphous materials of all sorts, they were 1% high and 2% for 50 bond lengths, and 1% high and 13% for 53 coordination numbers. The index did no better than predicting no change. No formation energy or thermal conductivity was compared.", "properties": {"Young's modulus": {"bar": "missed, with an error in a change of 31%, against a bar of 22% and 143% for predicting no change", "least_change_taken_as_resolved": "37%"}, "dielectric constant κ": {"bar": "missed, with an error in a change of 23%, against a bar of 15% and 40% for predicting no change", "least_change_taken_as_resolved": "27%"}, "mean bond length": {"bar": "missed, with an error in a change of 2.7% among films, against a bar of 2% and 22% for predicting no change", "least_change_taken_as_resolved": "4%"}, "mean coordination number": {"bar": "missed, with an error in a change of 13% (15% among films), against a bar of 10% and 69% for predicting no change", "least_change_taken_as_resolved": "17%"}}, "failed": {"refractive index": "an error in a change of 76%, against a bar of 3.5% and 18% for predicting no change"}}, "atoms_in_the_cell": {"B": 36, "Si": 64}, "density_g_per_cm3": 2.424, "youngs_modulus_gpa": 170.299, "mean_coordination": 4.68, "mean_bond_length_angstrom": 2.11, "formation_energy_ev_per_atom": 0.258, "pressure_gpa": 0.247, "bulk_modulus_gpa": 106.307, "shear_modulus_gpa": 69.058, "failures": [], "structure_from_the_learned_potential": {"cubic_cell_side_angstrom": 11.442, "positions_angstrom": {"B": [[5.173, 4.783, 5.007], [3.299, 7.931, 5.429], [10.007, 1.954, 8.707], [7.433, 4.417, 7.17], [4.308, 11.397, 2.987], [9.307, 2.491, 1.212], [7.929, 4.19, 8.904], [11.008, 3.064, 7.715], [0.98, 0.772, 4.695], [10.252, 3.321, 6.114], [9.83, 3.91, 8.959], [2.991, 10.384, 2.513], [4.359, 5.179, 6.574], [3.454, 6.738, 6.779], [8.975, 4.608, 6.23], [10.39, 4.615, 7.272], [7.255, 2.791, 8.036], [4.856, 8.682, 5.042], [8.536, 1.403, 7.939], [6.129, 5.377, 6.424], [8.903, 2.873, 2.884], [0.147, 7.111, 5.193], [5.875, 7.55, 4.05], [8.458, 2.544, 9.336], [8.736, 4.052, 1.68], [5.083, 6.544, 7.391], [9.468, 4.527, 3.144], [4.479, 8.147, 6.713], [6.514, 5.971, 4.709], [10.052, 1.722, 6.956], [0.556, 2.003, 3.614], [2.577, 0.756, 5.126], [4.108, 7.569, 3.878], [4.074, 1.054, 4.4], [8.859, 5.205, 7.851], [5.049, 6.015, 3.682]], "Si": [[6.9, 11.305, 11.428], [3.274, 9.564, 9.858], [4.135, 9.808, 7.754], [6.156, 10.768, 2.192], [1.313, 10.398, 3.695], [6.925, 4.544, 0.903], [1.215, 5.54, 1.932], [5.399, 2.04, 8.1], [7.295, 9.565, 9.945], [5.92, 2.471, 0.623], [11.363, 6.353, 7.081], [0.621, 9.939, 7.119], [7.714, 10.873, 7.983], [1.811, 0.914, 8.909], [8.311, 8.844, 6.81], [4.957, 5.478, 1.743], [1.591, 3.092, 8.279], [5.629, 11.389, 7.095], [8.253, 2.631, 6.178], [2.908, 4.033, 1.165], [5.248, 2.786, 4.415], [3.462, 8.49, 2.184], [7.476, 11.199, 4.063], [9.375, 7.162, 8.088], [0.997, 5.554, 4.245], [11.234, 2.378, 0.325], [10.583, 10.524, 2.425], [8.524, 5.638, 4.548], [9.189, 8.61, 2.41], [5.139, 6.369, 9.372], [2.087, 11.435, 1.113], [9.312, 10.047, 5.01], [5.263, 8.472, 10.259], [1.405, 8.657, 5.295], [10.998, 4.387, 10.617], [7.089, 5.455, 10.224], [1.571, 2.129, 1.932], [6.814, 8.511, 2.521], [2.507, 11.273, 6.928], [9.817, 7.638, 4.451], [2.077, 7.33, 0.679], [8.409, 7.484, 10.183], [2.938, 6.209, 10.163], [4.376, 2.003, 2.384], [10.383, 1.413, 2.578], [8.124, 1.797, 11.255], [3.699, 3.515, 7.439], [0.008, 10.668, 0.245], [1.216, 8.731, 9.019], [3.209, 0.282, 10.586], [1.954, 6.737, 8.121], [5.254, 1.193, 10.292], [11.176, 0.839, 9.978], [5.304, 10.715, 4.823], [9.847, 7.429, 0.527], [7.489, 2.074, 4.099], [10.901, 0.162, 5.948], [6.425, 7.611, 6.101], [3.266, 5.85, 4.857], [0.295, 8.445, 11.125], [10.385, 5.307, 1.255], [5.307, 7.69, 0.976], [11.026, 3.597, 4.268], [1.902, 4.19, 10.384]]}}, "structure_relaxed_by_dft": {"cubic_cell_side_angstrom": 11.442, "positions_angstrom": {"B": [[5.142, 4.816, 5.004], [3.277, 7.946, 5.422], [10.001, 1.922, 8.747], [7.428, 4.43, 7.212], [4.286, 11.414, 2.856], [9.344, 2.371, 1.286], [7.951, 4.202, 8.945], [10.994, 3.061, 7.764], [0.876, 0.478, 4.915], [10.278, 3.3, 6.146], [9.835, 3.881, 8.991], [2.968, 10.372, 2.491], [4.343, 5.22, 6.597], [3.448, 6.793, 6.816], [8.98, 4.576, 6.251], [10.394, 4.604, 7.3], [7.257, 2.809, 8.067], [4.821, 8.72, 5.001], [8.524, 1.402, 7.965], [6.117, 5.379, 6.447], [8.945, 2.739, 2.945], [0.125, 7.056, 5.212], [5.871, 7.583, 4.021], [8.466, 2.542, 9.378], [8.836, 3.967, 1.754], [5.09, 6.581, 7.41], [9.641, 4.404, 3.223], [4.448, 8.227, 6.699], [6.509, 5.957, 4.691], [10.062, 1.708, 6.997], [0.801, 1.959, 3.819], [2.326, 1.073, 4.624], [4.095, 7.586, 3.852], [3.974, 1.179, 4.259], [8.851, 5.225, 7.85], [5.042, 6.039, 3.66]], "Si": [[6.929, 11.256, 11.271], [3.275, 9.682, 9.733], [3.984, 9.976, 7.577], [6.14, 10.802, 2.039], [1.317, 10.271, 3.669], [7.027, 4.592, 0.999], [1.301, 5.525, 1.954], [5.401, 2.07, 8.11], [7.307, 9.491, 9.839], [6.051, 2.557, 0.529], [11.388, 6.319, 7.119], [0.521, 9.814, 7.118], [7.72, 10.854, 7.871], [1.772, 0.941, 8.868], [8.4, 8.751, 6.634], [5.025, 5.506, 1.714], [1.556, 3.114, 8.314], [5.609, 0.008, 7.034], [8.264, 2.628, 6.209], [2.995, 3.954, 1.222], [5.194, 2.855, 4.337], [3.471, 8.494, 2.143], [7.312, 11.282, 3.941], [9.405, 7.176, 8.116], [1.048, 5.542, 4.275], [11.22, 2.364, 0.381], [10.645, 10.516, 2.486], [8.516, 5.537, 4.531], [9.181, 8.6, 2.536], [5.167, 6.382, 9.393], [2.099, 11.419, 1.082], [9.221, 10.209, 4.731], [5.223, 8.518, 10.201], [1.357, 8.603, 5.293], [11.042, 4.377, 10.657], [7.111, 5.454, 10.281], [1.534, 2.055, 1.944], [6.812, 8.557, 2.488], [2.199, 11.406, 6.763], [9.759, 7.511, 4.565], [2.136, 7.285, 0.672], [8.439, 7.456, 10.248], [2.971, 6.163, 10.162], [4.469, 2.07, 2.246], [10.484, 1.392, 2.823], [8.166, 1.731, 11.272], [3.671, 3.586, 7.556], [0.03, 10.627, 0.251], [1.21, 8.763, 9.067], [3.189, 0.37, 10.547], [1.962, 6.765, 8.167], [5.272, 1.209, 10.274], [11.169, 0.814, 10.025], [5.185, 10.798, 4.787], [9.877, 7.378, 0.641], [7.435, 2.12, 4.117], [10.754, 0.052, 6.067], [6.394, 7.633, 6.069], [3.27, 5.887, 4.878], [0.311, 8.385, 11.186], [10.474, 5.25, 1.332], [5.313, 7.744, 0.94], [11.215, 3.603, 4.387], [1.974, 4.127, 10.441]]}}, "run_times": ["melt and quenches on learned NEPs in LAMMPS, and an anneal on PET-MAD-S 1.6, 6 runs (100 atoms): 5,330 to 5,554 s each on 4 vCPUs (AMD EPYC).", "r²SCAN+rVV10 relaxation in VASP, 6 runs (100 atoms): 430 to 584 s each on 16 vCPUs (AMD EPYC, Intel Xeon).", "r²SCAN response to a field in VASP, 2 runs (100 atoms): 1,564 to 6,594 s each on 16 vCPUs (AMD EPYC).", "r²SCAN+rVV10 force constants in VASP, 2 runs (100 atoms): 281 to 420 s each on 16 vCPUs (AMD EPYC, Intel Xeon).", "r²SCAN+rVV10 elastic constants in VASP, 6 runs (100 atoms): 489 to 862 s each on 16 vCPUs (AMD EPYC, Intel Xeon).", "HSE06 levels in VASP, 4 runs (100 atoms): 42 to 167 s each on 16 vCPUs (AMD EPYC, Intel Xeon).", "r²SCAN optical spectrum in VASP, 4 runs (100 atoms): 297 to 335 s each on 16 vCPUs (AMD EPYC).", "r²SCAN response to a field in VASP, with no result, 2 runs: 24 to 40 s each on 16 vCPUs (AMD EPYC, Intel Xeon)."]}